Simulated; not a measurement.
{"formula": "BaNi2P2", "space_group": "Fddd", "property": "optical response and colour of a metal", "method": {"name": "r²SCAN", "program": "dft", "known_error": "In our tests on 21 metals, its reflectance near 633 nm missed the measured one by 4 percentage points in the median, but by 19 to 28 in copper, TiN and AuAl₂, and in an earlier test by 38 in VN."}, "notes": ["The spectrum is that of independent particles, without local fields or spin–orbit coupling. The free electrons' damping isn't calculated, but taken as 0.1 eV. The transitions between bands are smeared by 0.1 eV, and their lifetimes, which would smooth peaks and dips, are left out.", "A reflectance is a flat surface's at normal incidence, and the colour is that of its mirror reflection in daylight. They and ε are means over polarisations. The film is free-standing and has that mean ε, and the sunlight is AM1.5G. The sphere is far smaller than the wavelength, and a value for a range is a mean over photon energy. The dip is the lowest clear local minimum from 390 to 750 nm, and its place is only rough.", "The lowest plasmon is taken as the first energy at which ε₁ rises through zero with an ε₂ under 2, or under 5 if that zero is sharp. The strongest peak of energy loss can lie far higher. Over 8 eV ε₁ often grazes zero, so the plasmon can be many eV wide, and another zero could have counted. Its energy hasn't been tested against measurement."], "caution": "The crystal's structure or ground state is in some doubt; see the notes after the results.", "structure": {"origin_choice": 2, "cell": {"a": 6.487, "b": 10.595, "c": 10.511}, "sites": [["Ba", "8a", 0.125, 0.125, 0.125], ["Ni", "16f", 0.125, 0.4986, 0.125], ["P", "16g", 0.125, 0.125, 0.4542]], "relaxed_in": "r²SCAN", "starting_structure": "a calculated one from the Alexandria database"}, "values": {"unscreened_plasma_energy_of_free_electrons_eV": 3.38, "least_unscreened_plasma_energy_over_polarisations_eV": 3.06, "polarisation_of_plasmon_and_onset": "along b", "lowest_plasmon_eV": 14.44, "interband_onset_eV": null, "reflectance_percent": {"450 nm": 27, "550 nm": 40, "633 nm": 53, "650 nm": 57}, "permittivity_at_633_nm": {"ε1": -4.0, "ε2": 5.6}, "dip_in_reflectance": {"wavelength_nm": 460, "reflectance_percent": 26}, "interband_ε2": {"0.5 eV": 86, "0.75 eV": 49, "1 eV": 29, "1.25 eV": 17, "1.5 eV": 13, "2 eV": 5.3, "3 eV": 7.0, "5 eV": 7.5}, "plasmonic_quality_−ε1/ε2_at_633_nm": 0.72, "colour_CIELAB": {"L*": 70, "a*": 6, "b*": 18, "C*": 19}, "sunlight_absorbed_by_an_opaque_piece_percent": 42, "daylight_through_a_10_nm_film_percent": 55, "width_of_hyperbolic_range_eV": 0.0, "absorption_of_a_small_sphere_in_water_um2_per_um3": {"400 to 700 nm": 30, "700 to 1350 nm": 7.4}, "mean_interband_ε2_from_800_to_2500_nm": 35}, "ground_state": {"method": "r²SCAN", "program": "dft", "energy_above_hull_meV_per_atom": 29, "magnetic_order": "none"}, "notes_on_the_results": {"notes": ["The free electrons' plasma energy is 3.38 eV (3.1 along a, 3.6 along b and 3.5 along c). The plasmon is given for light polarised along b, where the crystal conducts best. That polarisation's ε₁ first rises through zero at 1.98 eV, but with an ε₂ of 5.5 that is too damped to count as a plasmon. The lowest zero that is sharp, or has little loss, is the plasmon at 14.44 eV.", "Up to 8 eV, the mean ε₂ of the transitions between bands has a local peak of 7.5 at 5.1 eV. For light polarised along b, the ε₂ of the transitions between bands is already over 1 at 0.3 eV, the lowest energy that is looked at, so no onset is given. A clear window, in which it stays under 1 just above the plasmon, is looked for only where the plasmon lies under 5 eV.", "At 633 nm, by axis, ε is −6.8 + 4.9i along a, −0.54 + 5.5i along b and −4.8 + 6.4i along c. Depending on the polarisation, it reflects 68% along a, 35% along b and 56% along c, a contrast of 33 points.", "Between 0.5 and 5 eV, a small sphere of it in water absorbs with its most prominent peak at 2.22 eV, where its cross-section for each volume is 37 μm² per μm³ and ε is −2.8 + 4.0i for the polarisation that absorbs most. By 5 eV that cross-section has risen further, to 46. The sphere's plasmon needs ε₁ near −3.5 and a small ε₂.", "From 5.40 eV to 6.09 eV, ε₁ is negative for one polarisation and positive for another, and that is the widest of several such stretches. But to count as hyperbolic it has to be larger in size than ε₂ in both, and no such range is 0.05 eV wide. Within that stretch it comes nearest at 5.60 eV, where ε is 1.1 + 5.3i along a, 0.86 + 5.9i along b and −0.50 + 6.5i along c.", "The remaining notes are on the crystal's structure and ground state.", "The crystal lies 29 meV per atom above another structure of this formula, one from the Materials Project in space group I4/mmm."]}, "run_times": {"this_property": ["r²SCAN single point with independent-particle optics (10 atoms, 7×7×7 k-mesh, 141 bands, k·p interpolation between the k-points): 2.9 min on 4 vCPUs (Intel Xeon)."]}}